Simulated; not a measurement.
{"formula": "PbNb5Se8", "space_group": "C2/m", "property": "orbital make-up of the electronic states", "method": {"name": "r²SCAN, with Löwdin's projections of the states", "program": "our DFT code", "known_error": "In our tests on 61 crystals, our DFT code and VASP agreed within 0.05 eV on a centre and 1 point on a share nine times in ten, but another choice of orbitals often changes a share by 10 to 60% of itself, and typically moves a centre by 0.1 eV, or by 0.3 for an early metal's d and 0.7 for a metal's p."}, "notes": ["Our DFT code projects the states on free atoms' orbitals, made orthogonal by Löwdin's method, and our own script averages over energy, so counts and shares are approximate.", "A shell's centre is the mean energy of the middle 80% of its filled states, over all its element's atoms, and its marks are the means around their 10% and 90% points. Its count includes its share of the bonds, so a formally empty shell has one too.", "Energies are from the Fermi level, and states are counted down to −17 eV. A shell may have gaps between its marks, so its centre is a mean and needn't be a level. Weight in a distant band can pull a mark far out, and the centre too.", "Densities of states are of both spins, and are converged to about 5%, except beside narrow peaks and in dips. Those at the Fermi level are averaged over about 0.1 eV, so beside a steep edge they take in its tail.", "The rest of the states lies in shells that aren't named, such as most elements' outer s, or in no orbital, as between the atoms. Most metals' empty p shells aren't projected on, so their neighbours' counts and shares take in part of that weight.", "These states are calculated without spin–orbit coupling, which would split Pb 6p and Se 4p."], "caution": "The crystal's structure or ground state is in some doubt; see the notes after the results.", "values": {"filled_shells": {"Pb 6s": {"electrons_per_atom": 1.9, "centre_eV": -8.69, "lower_mark_eV": -9.8, "upper_mark_eV": -4.5}, "Pb 6p": {"electrons_per_atom": 1.7, "centre_eV": null, "lower_mark_eV": null, "upper_mark_eV": -0.3}, "Nb 4d": {"electrons_per_atom": 4.2, "centre_eV": -2.93, "lower_mark_eV": null, "upper_mark_eV": -0.5}, "Se 4p": {"electrons_per_atom": 4.4, "centre_eV": -4.05, "lower_mark_eV": -5.9, "upper_mark_eV": -2.1}}, "states_at_the_fermi_level_per_eV_per_atom": 0.33, "mean_states_per_eV_per_atom_in_ranges_from_the_fermi_level": {"−1.5 to 0 eV": 0.48, "−0.3 to 0 eV": 0.43, "0 to 0.3 eV": 0.35, "0 to 1.5 eV": 0.6}, "shares_at_the_fermi_level_percent": {"Nb 4d": 73, "Se 4p": 16, "Pb 6p": 6, "the rest": 4}, "states_at_the_fermi_level_per_eV_per_atom_of_its_element": {"Pb 6s": 0.013, "Pb 6p": 0.29, "Nb 4d": 0.68, "Se 4p": 0.092}}, "structure": {"cell": {"a": 18.684, "b": 3.468, "c": 9.39, "beta": 103.35}, "sites": [["Pb", "2a", 0, 0, 0], ["Nb", "2d", 0, 0.5, 0.5], ["Nb", "4i", 0.1404, 0, 0.5016], ["Nb", "4i", 0.2128, 0, 0.8727], ["Se", "4i", 0.0692, 0, 0.698], ["Se", "4i", 0.2599, 0, 0.34], ["Se", "4i", 0.3492, 0, 0.9921], ["Se", "4i", 0.4147, 0, 0.6898]], "relaxed_in": "r²SCAN", "starting_structure": "a calculated one from the Materials Project"}, "ground_state": {"method": "r²SCAN", "program": "our DFT code", "energy_above_hull_meV_per_atom": 87, "magnetic_order": "ferromagnetic", "kind_of_order_is_decided_in_this_method": false}, "notes_on_the_results": {"notes": ["Part of Pb 6p lies far down, among the s bands, which pull its lower mark down to −11.6 eV, and can pull its centre too, which comes out at −3.69 eV, so neither is given as a value.", "Part of Nb 4d lies far down, among the s bands, which pull its lower mark down to −8.0 eV, so that isn't given as a value.", "Within 1.5 eV of the Fermi level the density of states, per eV and atom and averaged over about 0.1 eV, is highest (0.94) at +0.70 eV. Within 1.5 eV of the Fermi level it is lowest (0.30) at +0.05 eV.", "The remaining notes are on the crystal's structure and ground state.", "The magnetic order is undecided, since the lowest states are too close to rank with confidence. DFT often gives a metal weak moments that the real one lacks, so this one's may not be real."]}, "run_times": {"this_property": ["Our DFT code, r²SCAN single point with density of states, 2 runs (14 atoms, 2,888-point k-mesh for the density of states, spin-polarised): 5.6 min (400 k-points) and 11 min (1,536 k-points) on 16 vCPUs (AMD EPYC)."]}}